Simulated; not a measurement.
{"material": "amorphous B₀.₇La₀.₃O₁.₅ on 4H-SiC", "family": "amorphous insulators on GaN and silicon carbide", "design": {"channel": "4H-SiC", "host": "B", "guest": "La", "share": 0.3, "nitrogen": 0}, "what": "one periodic stack of amorphous B₀.₇La₀.₃O₁.₅ and 4H-SiC(0001), with two interfaces", "formula": "La13B31C120H24O78Si120", "method": "Quenched from the melt with the learned potential PET-MAD, and partly relaxed in r²SCAN with the channel's inner planes held. The barriers use this stack's line-up, HSE06 edges for the channel, and dielectric-dependent PBE0 edges for the vibrating glass. The channel is two mirrored halves, whose backs are capped with hydrogen and face each other across a gap.", "check_against_measurements": {"summary": "Barriers for holes were compared with 18 photoemission values from three groups, mostly of simple oxides on GaN. A change of insulator within one group's values was 0.63 eV off, against 1.03 eV for predicting no change, but among the metal oxides alone it was hardly better than predicting no change. Barriers for electrons failed the same check (1.6 eV off, no better than no change), and oxynitrides, the interface's own dipole and the other properties are unchecked.", "properties": {"barrier for holes": {"bar": "missed, with an error in a change of 0.63 eV, where 0.5 was allowed and predicting no change gives 1.03", "least_change_taken_as_resolved": "0.65 eV"}}, "failed": {"barrier for electrons": "an error in a change of 1.63 eV, against a bar of 0.50 and 1.60 for predicting no change"}}, "known_limit": "Against 12 measured cases on GaN and SiC, ten of this method's conduction edges were within about 0.8 eV, as often high as low. MgO's was about 3 eV too low, and that of an oxide of Al and Ti 1.5 eV too high. So a change in the barrier for electrons between insulators was no better than predicting none.", "caveats": ["By our own rule, a cell is partly crystallised if its cations' strongest Bragg peak is over half a perfect crystal's. Glassy ones have 0.15 to 0.4 of it, and some lie between.", "The hybrid's gaps of these glasses can miss those of real films by about 2 eV either way. Silica's is 9.9 eV against a measured 8.9 (Afanas'ev and Stesmans, 2000), and MgO's barriers on GaN are 2.3 eV for holes and 0.1 for electrons, against a measured 1.2 and 2.8 (Supardan and colleagues, 2019)."], "quench_ps": 13.8, "partly_crystallised": false, "strongest_bragg_peak_of_the_cations": 0.154, "barriers_ev": {"electrons": 3.418, "holes": 1.04}, "r2scan_gap_at_one_k_point_ev": 2.435, "largest_force_left_ev_angstrom": 0.435, "structure_from_learned_potential": {"lattice_angstrom": [[9.228, 5.328, 0.0], [-9.228, 5.328, 0.0], [0.0, 0.0, 45.642]], "sites_fractional": [["Si", 0.9991, 0.4996, 0.6015], ["Si", 0.1694, 0.8343, 0.5996], ["Si", 0.999, 0.9957, 0.5995], ["Si", 0.1656, 0.3348, 0.6014], ["Si", 0.3298, 0.6765, 0.6019], ["Si", 0.3361, 0.1695, 0.5983], ["Si", 0.5011, 0.508, 0.6001], ["Si", 0.6619, 0.8284, 0.5994], ["Si", 0.5086, 0.0063, 0.5998], ["Si", 0.659, 0.3342, 0.6005], ["Si", 0.836, 0.6728, 0.5997], ["Si", 0.8285, 0.1657, 0.6001], ["C", 0.1631, 0.6658, 0.5864], ["C", 0.3373, 0.0018, 0.5867], ["C", 0.1654, 0.1664, 0.5876], ["C", 0.3316, 0.5058, 0.5885], ["C", 0.4994, 0.8353, 0.5865], ["C", 0.498, 0.3393, 0.5859], ["C", 0.6683, 0.6677, 0.5854], ["C", 0.8314, 0.9982, 0.5875], ["C", 0.6678, 0.1731, 0.5856], ["C", 0.8309, 0.5008, 0.5887], ["C", 0.0034, 0.8341, 0.5856], ["C", 0.9981, 0.3322, 0.5876], ["Si", 0.166, 0.6661, 0.5452], ["Si", 0.3342, 0.0, 0.5451], ["Si", 0.1662, 0.1667, 0.5453], ["Si", 0.3328, 0.5015, 0.5459], ["Si", 0.4995, 0.8333, 0.5451], ["Si", 0.5, 0.3348, 0.5448], ["Si", 0.6669, 0.6666, 0.5446], ["Si", 0.8328, 0.9995, 0.5453], ["Si", 0.6668, 0.168, 0.5448], ["Si", 0.8329, 0.4999, 0.5458], ["Si", 0.0007, 0.8332, 0.5447], ["Si", 0.9997, 0.3333, 0.5456], ["C", 0.1667, 0.5, 0.5316], ["C", 0.3333, 0.8333, 0.5316], ["C", 0.1667, 1.0, 0.5316], ["C", 0.3333, 0.3333, 0.5316], ["C", 0.5, 0.6667, 0.5316], ["C", 0.5, 0.1667, 0.5316], ["C", 0.6667, 0.5, 0.5316], ["C", 0.8333, 0.8333, 0.5316], ["C", 0.6667, 1.0, 0.5316], ["C", 0.8333, 0.3333, 0.5316], ["C", 0.0, 0.6667, 0.5316], ["C", 0.0, 0.1667, 0.5316], ["Si", 0.1667, 0.5, 0.4901], ["Si", 0.3333, 0.8333, 0.4901], ["Si", 0.1667, 1.0, 0.4901], ["Si", 0.3333, 0.3333, 0.4901], ["Si", 0.5, 0.6667, 0.4901], ["Si", 0.5, 0.1667, 0.4901], ["Si", 0.6667, 0.5, 0.4901], ["Si", 0.8333, 0.8333, 0.4901], ["Si", 0.6667, 1.0, 0.4901], ["Si", 0.8333, 0.3333, 0.4901], ["Si", 0.0, 0.6667, 0.4901], ["Si", 0.0, 0.1667, 0.4901], ["C", 0.1667, 0.6667, 0.4763], ["C", 0.3333, 0.0, 0.4763], ["C", 0.1667, 0.1667, 0.4763], ["C", 0.3333, 0.5, 0.4763], ["C", 0.5, 0.8333, 0.4763], ["C", 0.5, 0.3333, 0.4763], ["C", 0.6667, 0.6667, 0.4763], ["C", 0.8333, 0.0, 0.4763], ["C", 0.6667, 0.1667, 0.4763], ["C", 0.8333, 0.5, 0.4763], ["C", 0.0, 0.8333, 0.4763], ["C", 0.0, 0.3333, 0.4763], ["Si", 0.1667, 0.6667, 0.4349], ["Si", 0.3333, 0.0, 0.4349], ["Si", 0.1667, 0.1667, 0.4349], ["Si", 0.3333, 0.5, 0.4349], ["Si", 0.5, 0.8333, 0.4349], ["Si", 0.5, 0.3333, 0.4349], ["Si", 0.6667, 0.6667, 0.4349], ["Si", 0.8333, 0.0, 0.4349], ["Si", 0.6667, 0.1667, 0.4349], ["Si", 0.8333, 0.5, 0.4349], ["Si", 0.0, 0.8333, 0.4349], ["Si", 0.0, 0.3333, 0.4349], ["C", 1.0, 0.5, 0.4213], ["C", 0.1667, 0.8333, 0.4213], ["C", 0.0, 0.0, 0.4213], ["C", 0.1667, 0.3333, 0.4213], ["C", 0.3333, 0.6667, 0.4213], ["C", 0.3333, 0.1667, 0.4213], ["C", 0.5, 0.5, 0.4213], ["C", 0.6667, 0.8333, 0.4213], ["C", 0.5, 1.0, 0.4213], ["C", 0.6667, 0.3333, 0.4213], ["C", 0.8333, 0.6667, 0.4213], ["C", 0.8333, 0.1667, 0.4213], ["Si", 1.0, 0.5, 0.3798], ["Si", 0.1667, 0.8333, 0.3798], ["Si", 0.0, 0.0, 0.3798], ["Si", 0.1667, 0.3333, 0.3798], ["Si", 0.3333, 0.6667, 0.3798], ["Si", 0.3333, 0.1667, 0.3798], ["Si", 0.5, 0.5, 0.3798], ["Si", 0.6667, 0.8333, 0.3798], ["Si", 0.5, 1.0, 0.3798], ["Si", 0.6667, 0.3333, 0.3798], ["Si", 0.8333, 0.6667, 0.3798], ["Si", 0.8333, 0.1667, 0.3798], ["C", 0.1667, 0.6667, 0.3659], ["C", 0.3333, 0.0, 0.3659], ["C", 0.1667, 0.1667, 0.3659], ["C", 0.3333, 0.5, 0.3659], ["C", 0.5, 0.8333, 0.3659], ["C", 0.5, 0.3333, 0.3659], ["C", 0.6667, 0.6667, 0.3659], ["C", 0.8333, 0.0, 0.3659], ["C", 0.6667, 0.1667, 0.3659], ["C", 0.8333, 0.5, 0.3659], ["C", 0.0, 0.8333, 0.3659], ["C", 0.0, 0.3333, 0.3659], ["H", 0.1667, 0.6667, 0.3425], ["H", 0.3333, 0.0, 0.3425], ["H", 0.1667, 0.1667, 0.3425], ["H", 0.3333, 0.5, 0.3425], ["H", 0.5, 0.8333, 0.3425], ["H", 0.5, 0.3333, 0.3425], ["H", 0.6667, 0.6667, 0.3425], ["H", 0.8333, 0.0, 0.3425], ["H", 0.6667, 0.1667, 0.3425], ["H", 0.8333, 0.5, 0.3425], ["H", 0.0, 0.8333, 0.3425], ["H", 0.0, 0.3333, 0.3425], ["Si", 0.9978, 0.4997, 0.0013], ["Si", 0.1669, 0.8355, 0.998], ["Si", 0.9945, 0.9955, 0.0013], ["Si", 0.1699, 0.3295, 0.9993], ["Si", 0.3384, 0.6724, 0.0009], ["Si", 0.3301, 0.1678, 0.001], ["Si", 0.5064, 0.4994, 0.9995], ["Si", 0.6733, 0.8377, 0.0008], ["Si", 0.5012, 0.9974, 0.0021], ["Si", 0.6624, 0.3339, 0.0008], ["Si", 0.8388, 0.6648, 0.0009], ["Si", 0.8362, 0.1599, 0.9988], ["C", 0.1675, 0.6675, 0.013], ["C", 0.3345, 0.0014, 0.0131], ["C", 0.1636, 0.1637, 0.0144], ["C", 0.3365, 0.5008, 0.0115], ["C", 0.5043, 0.8337, 0.0152], ["C", 0.4975, 0.332, 0.0148], ["C", 0.6706, 0.6673, 0.0128], ["C", 0.8344, 0.0006, 0.0159], ["C", 0.67, 0.1678, 0.0119], ["C", 0.8311, 0.4967, 0.015], ["C", 0.0015, 0.8327, 0.014], ["C", 0.0023, 0.3323, 0.0117], ["Si", 0.1667, 0.6673, 0.0549], ["Si", 0.3329, 0.0001, 0.0551], ["Si", 0.1658, 0.1661, 0.0556], ["Si", 0.3339, 0.5, 0.0546], ["Si", 0.5009, 0.8334, 0.056], ["Si", 0.4995, 0.3332, 0.0557], ["Si", 0.6675, 0.6669, 0.0549], ["Si", 0.8334, 0.0002, 0.0561], ["Si", 0.6677, 0.167, 0.0548], ["Si", 0.8327, 0.4995, 0.0559], ["Si", 0.0003, 0.8332, 0.0553], ["Si", 0.0004, 0.3327, 0.0547], ["C", 0.1667, 0.5, 0.0688], ["C", 0.3333, 0.8333, 0.0688], ["C", 0.1667, 1.0, 0.0688], ["C", 0.3333, 0.3333, 0.0688], ["C", 0.5, 0.6667, 0.0688], ["C", 0.5, 0.1667, 0.0688], ["C", 0.6667, 0.5, 0.0688], ["C", 0.8333, 0.8333, 0.0688], ["C", 0.6667, 1.0, 0.0688], ["C", 0.8333, 0.3333, 0.0688], ["C", 0.0, 0.6667, 0.0688], ["C", 0.0, 0.1667, 0.0688], ["Si", 0.1667, 0.5, 0.1103], ["Si", 0.3333, 0.8333, 0.1103], ["Si", 0.1667, 1.0, 0.1103], ["Si", 0.3333, 0.3333, 0.1103], ["Si", 0.5, 0.6667, 0.1103], ["Si", 0.5, 0.1667, 0.1103], ["Si", 0.6667, 0.5, 0.1103], ["Si", 0.8333, 0.8333, 0.1103], ["Si", 0.6667, 1.0, 0.1103], ["Si", 0.8333, 0.3333, 0.1103], ["Si", 0.0, 0.6667, 0.1103], ["Si", 0.0, 0.1667, 0.1103], ["C", 0.1667, 0.6667, 0.1241], ["C", 0.3333, 0.0, 0.1241], ["C", 0.1667, 0.1667, 0.1241], ["C", 0.3333, 0.5, 0.1241], ["C", 0.5, 0.8333, 0.1241], ["C", 0.5, 0.3333, 0.1241], ["C", 0.6667, 0.6667, 0.1241], ["C", 0.8333, 0.0, 0.1241], ["C", 0.6667, 0.1667, 0.1241], ["C", 0.8333, 0.5, 0.1241], ["C", 0.0, 0.8333, 0.1241], ["C", 0.0, 0.3333, 0.1241], ["Si", 0.1667, 0.6667, 0.1655], ["Si", 0.3333, 0.0, 0.1655], ["Si", 0.1667, 0.1667, 0.1655], ["Si", 0.3333, 0.5, 0.1655], ["Si", 0.5, 0.8333, 0.1655], ["Si", 0.5, 0.3333, 0.1655], ["Si", 0.6667, 0.6667, 0.1655], ["Si", 0.8333, 0.0, 0.1655], ["Si", 0.6667, 0.1667, 0.1655], ["Si", 0.8333, 0.5, 0.1655], ["Si", 0.0, 0.8333, 0.1655], ["Si", 0.0, 0.3333, 0.1655], ["C", 1.0, 0.5, 0.1792], ["C", 0.1667, 0.8333, 0.1792], ["C", 0.0, 0.0, 0.1792], ["C", 0.1667, 0.3333, 0.1792], ["C", 0.3333, 0.6667, 0.1792], ["C", 0.3333, 0.1667, 0.1792], ["C", 0.5, 0.5, 0.1792], ["C", 0.6667, 0.8333, 0.1792], ["C", 0.5, 1.0, 0.1792], ["C", 0.6667, 0.3333, 0.1792], ["C", 0.8333, 0.6667, 0.1792], ["C", 0.8333, 0.1667, 0.1792], ["Si", 1.0, 0.5, 0.2207], ["Si", 0.1667, 0.8333, 0.2207], ["Si", 0.0, 0.0, 0.2207], ["Si", 0.1667, 0.3333, 0.2207], ["Si", 0.3333, 0.6667, 0.2207], ["Si", 0.3333, 0.1667, 0.2207], ["Si", 0.5, 0.5, 0.2207], ["Si", 0.6667, 0.8333, 0.2207], ["Si", 0.5, 1.0, 0.2207], ["Si", 0.6667, 0.3333, 0.2207], ["Si", 0.8333, 0.6667, 0.2207], ["Si", 0.8333, 0.1667, 0.2207], ["C", 0.1667, 0.6667, 0.2345], ["C", 0.3333, 0.0, 0.2345], ["C", 0.1667, 0.1667, 0.2345], ["C", 0.3333, 0.5, 0.2345], ["C", 0.5, 0.8333, 0.2345], ["C", 0.5, 0.3333, 0.2345], ["C", 0.6667, 0.6667, 0.2345], ["C", 0.8333, 0.0, 0.2345], ["C", 0.6667, 0.1667, 0.2345], ["C", 0.8333, 0.5, 0.2345], ["C", 0.0, 0.8333, 0.2345], ["C", 0.0, 0.3333, 0.2345], ["H", 0.1667, 0.6667, 0.2579], ["H", 0.3333, 0.0, 0.2579], ["H", 0.1667, 0.1667, 0.2579], ["H", 0.3333, 0.5, 0.2579], ["H", 0.5, 0.8333, 0.2579], ["H", 0.5, 0.3333, 0.2579], ["H", 0.6667, 0.6667, 0.2579], ["H", 0.8333, 0.0, 0.2579], ["H", 0.6667, 0.1667, 0.2579], ["H", 0.8333, 0.5, 0.2579], ["H", 0.0, 0.8333, 0.2579], ["H", 0.0, 0.3333, 0.2579], ["O", 0.3243, 0.035, 0.7257], ["O", 0.005, 0.5028, 0.6368], ["B", 0.0599, 0.589, 0.8608], ["O", 0.9725, 0.4529, 0.8727], ["O", 0.0317, 0.3643, 0.6753], ["La", 0.2441, 0.9367, 0.8449], ["B", 0.8281, 0.0841, 0.7854], ["O", 0.431, 0.8547, 0.9225], ["O", 0.871, 0.8491, 0.678], ["O", 0.2367, 0.8547, 0.8996], ["B", 0.9197, 0.5784, 0.9503], ["O", 0.6204, 0.6753, 0.6792], ["O", 0.069, 0.2406, 0.8859], ["O", 0.5457, 0.7708, 0.839], ["B", 0.1894, 0.9548, 0.737], ["La", 0.655, 0.2967, 0.7892], ["B", 0.3613, 0.4024, 0.8031], ["B", 0.5572, 0.4998, 0.763], ["O", 0.8448, 0.1311, 0.9632], ["O", 0.9919, 0.9659, 0.6355], ["O", 0.3251, 0.7131, 0.6372], ["O", 0.9546, 0.4612, 0.8115], ["O", 0.4741, 0.4001, 0.7855], ["O", 0.2011, 0.179, 0.9215], ["O", 0.7108, 0.9027, 0.7053], ["O", 0.1142, 0.6208, 0.7759], ["B", 0.2956, 0.7777, 0.9085], ["O", 0.5148, 0.9684, 0.7729], ["La", 0.2045, 0.0428, 0.6808], ["O", 0.8951, 0.0521, 0.8079], ["O", 0.1543, 0.1741, 0.775], ["O", 0.6606, 0.4696, 0.752], ["La", 0.686, 0.3885, 0.7057], ["O", 0.1031, 0.1943, 0.6813], ["B", 0.1019, 0.2948, 0.664], ["O", 0.8439, 0.7033, 0.6357], ["La", 0.427, 0.7033, 0.7807], ["O", 0.6422, 0.3419, 0.9647], ["O", 0.6451, 0.7983, 0.6351], ["La", 0.504, 0.9671, 0.719], ["O", 0.6742, 0.1244, 0.6795], ["B", 0.1945, 0.1521, 0.8028], ["O", 0.1366, 0.0127, 0.8113], ["La", 0.9697, 0.342, 0.9193], ["B", 0.2299, 0.2259, 0.9494], ["B", 0.7917, 0.6278, 0.8096], ["O", 0.8083, 0.0161, 0.759], ["O", 0.2823, 0.27, 0.8199], ["O", 0.7007, 0.2599, 0.8464], ["O", 0.3007, 0.7487, 0.7424], ["La", 0.9332, 0.2584, 0.835], ["O", 0.2447, 0.6294, 0.9044], ["O", 0.8032, 0.1521, 0.6356], ["La", 0.7655, 0.4909, 0.8758], ["B", 0.1245, 0.1554, 0.8932], ["O", 0.0176, 0.6877, 0.859], ["O", 0.8403, 0.9753, 0.9223], ["O", 0.3623, 0.7079, 0.9653], ["B", 0.7311, 0.8138, 0.689], ["O", 0.7982, 0.7565, 0.8988], ["O", 0.3395, 0.8426, 0.81], ["O", 0.5383, 0.6084, 0.754], ["O", 0.7434, 0.2567, 0.909], ["B", 0.4341, 0.9712, 0.7959], ["La", 0.5153, 0.1377, 0.9196], ["B", 0.8319, 0.9854, 0.9534], ["B", 0.4575, 0.6233, 0.8443], ["O", 0.4658, 0.2417, 0.679], ["O", 0.495, 0.9749, 0.9659], ["O", 0.3183, 0.8609, 0.678], ["O", 0.5251, 0.4883, 0.9638], ["O", 0.3566, 0.1792, 0.6341], ["O", 0.3909, 0.5819, 0.8716], ["La", 0.8898, 0.1702, 0.7169], ["B", 0.9968, 0.5766, 0.7945], ["O", 0.6225, 0.32, 0.6365], ["O", 0.753, 0.7262, 0.8039], ["O", 0.9317, 0.5855, 0.9214], ["O", 0.4292, 0.5365, 0.8215], ["O", 0.8575, 0.6491, 0.9651], ["La", 0.9372, 0.8944, 0.7753], ["B", 0.1651, 0.3076, 0.7667], ["O", 0.078, 0.9683, 0.7261], ["O", 0.9078, 0.488, 0.6847], ["O", 0.4464, 0.0959, 0.8076], ["O", 0.5401, 0.0237, 0.6352], ["B", 0.6716, 0.0997, 0.651], ["O", 0.1634, 0.8411, 0.963], ["B", 0.4305, 0.8401, 0.9522], ["O", 0.5162, 0.534, 0.6361], ["B", 0.6099, 0.1212, 0.8543], ["O", 0.2601, 0.4245, 0.784], ["O", 0.7215, 0.5099, 0.8272], ["O", 0.9665, 0.9861, 0.9656], ["B", 0.765, 0.8615, 0.9016], ["O", 0.4854, 0.0731, 0.8703], ["O", 0.669, 0.8779, 0.8841], ["B", 0.897, 0.835, 0.6495], ["B", 0.9796, 0.4542, 0.6656], ["O", 0.1493, 0.845, 0.758], ["O", 0.8011, 0.1938, 0.791], ["O", 0.9222, 0.6536, 0.7941], ["B", 0.5912, 0.6662, 0.6502], ["O", 0.5685, 0.3902, 0.9195], ["O", 0.6987, 0.8654, 0.9655], ["O", 0.1855, 0.8378, 0.6357], ["O", 0.1775, 0.3082, 0.9628], ["B", 0.2822, 0.8034, 0.6517], ["B", 0.4866, 0.2508, 0.6502], ["B", 0.6249, 0.8882, 0.857], ["O", 0.6938, 0.2234, 0.7337], ["B", 0.2791, 0.6055, 0.8761], ["O", 0.1138, 0.0372, 0.8801], ["B", 0.5801, 0.4143, 0.9482], ["B", 0.1887, 0.7387, 0.7576], ["O", 0.2031, 0.6199, 0.8535], ["La", 0.0319, 0.8633, 0.9207], ["O", 0.659, 0.0237, 0.8469], ["O", 0.975, 0.4996, 0.9652], ["O", 0.1668, 0.3321, 0.6368], ["O", 0.3159, 0.1823, 0.9648], ["O", 0.0839, 0.3119, 0.7455]]}, "structure_after_r2scan": {"lattice_angstrom": [[9.228, 5.328, 0.0], [-9.228, 5.328, 0.0], [0.0, 0.0, 45.642]], "sites_fractional": [["Si", 0.9989, 0.4993, 0.6016], ["Si", 0.1687, 0.8339, 0.5998], ["Si", 0.9989, 0.9962, 0.5996], ["Si", 0.1651, 0.3342, 0.6015], ["Si", 0.3291, 0.6757, 0.6018], ["Si", 0.3352, 0.169, 0.5988], ["Si", 0.5002, 0.507, 0.6], ["Si", 0.6609, 0.828, 0.5994], ["Si", 0.508, 0.0057, 0.6], ["Si", 0.6582, 0.3335, 0.6007], ["Si", 0.8354, 0.6727, 0.5998], ["Si", 0.8278, 0.1657, 0.6002], ["C", 0.1623, 0.6655, 0.5863], ["C", 0.3366, 0.0017, 0.5868], ["C", 0.1653, 0.1664, 0.5875], ["C", 0.3309, 0.505, 0.5884], ["C", 0.4989, 0.8351, 0.5864], ["C", 0.4973, 0.3386, 0.5859], ["C", 0.6677, 0.6674, 0.5853], ["C", 0.831, 0.9983, 0.5875], ["C", 0.6671, 0.1728, 0.5856], ["C", 0.8305, 0.5006, 0.5889], ["C", 0.003, 0.8341, 0.5857], ["C", 0.9978, 0.3319, 0.5875], ["Si", 0.1658, 0.666, 0.5454], ["Si", 0.3342, 1.0, 0.5453], ["Si", 0.1662, 0.1664, 0.5455], ["Si", 0.3326, 0.5013, 0.5461], ["Si", 0.4994, 0.8334, 0.5453], ["Si", 0.4998, 0.3346, 0.545], ["Si", 0.6668, 0.6665, 0.5448], ["Si", 0.8327, 0.9994, 0.5455], ["Si", 0.6667, 0.168, 0.545], ["Si", 0.8326, 0.4998, 0.5461], ["Si", 0.0007, 0.8331, 0.5449], ["Si", 0.9996, 0.3331, 0.5458], ["C", 0.1667, 0.5, 0.5316], ["C", 0.3333, 0.8333, 0.5316], ["C", 0.1667, 1.0, 0.5316], ["C", 0.3333, 0.3333, 0.5316], ["C", 0.5, 0.6667, 0.5316], ["C", 0.5, 0.1667, 0.5316], ["C", 0.6667, 0.5, 0.5316], ["C", 0.8333, 0.8333, 0.5316], ["C", 0.6667, 1.0, 0.5316], ["C", 0.8333, 0.3333, 0.5316], ["C", 0.0, 0.6667, 0.5316], ["C", 0.0, 0.1667, 0.5316], ["Si", 0.1667, 0.5, 0.4901], ["Si", 0.3333, 0.8333, 0.4901], ["Si", 0.1667, 1.0, 0.4901], ["Si", 0.3333, 0.3333, 0.4901], ["Si", 0.5, 0.6667, 0.4901], ["Si", 0.5, 0.1667, 0.4901], ["Si", 0.6667, 0.5, 0.4901], ["Si", 0.8333, 0.8333, 0.4901], ["Si", 0.6667, 1.0, 0.4901], ["Si", 0.8333, 0.3333, 0.4901], ["Si", 0.0, 0.6667, 0.4901], ["Si", 0.0, 0.1667, 0.4901], ["C", 0.1667, 0.6667, 0.4763], ["C", 0.3333, 0.0, 0.4763], ["C", 0.1667, 0.1667, 0.4763], ["C", 0.3333, 0.5, 0.4763], ["C", 0.5, 0.8333, 0.4763], ["C", 0.5, 0.3333, 0.4763], ["C", 0.6667, 0.6667, 0.4763], ["C", 0.8333, 0.0, 0.4763], ["C", 0.6667, 0.1667, 0.4763], ["C", 0.8333, 0.5, 0.4763], ["C", 0.0, 0.8333, 0.4763], ["C", 0.0, 0.3333, 0.4763], ["Si", 0.1667, 0.6667, 0.4349], ["Si", 0.3333, 0.0, 0.4349], ["Si", 0.1667, 0.1667, 0.4349], ["Si", 0.3333, 0.5, 0.4349], ["Si", 0.5, 0.8333, 0.4349], ["Si", 0.5, 0.3333, 0.4349], ["Si", 0.6667, 0.6667, 0.4349], ["Si", 0.8333, 0.0, 0.4349], ["Si", 0.6667, 0.1667, 0.4349], ["Si", 0.8333, 0.5, 0.4349], ["Si", 0.0, 0.8333, 0.4349], ["Si", 0.0, 0.3333, 0.4349], ["C", 1.0, 0.5, 0.4213], ["C", 0.1667, 0.8333, 0.4213], ["C", 0.0, 0.0, 0.4213], ["C", 0.1667, 0.3333, 0.4213], ["C", 0.3333, 0.6667, 0.4213], ["C", 0.3333, 0.1667, 0.4213], ["C", 0.5, 0.5, 0.4213], ["C", 0.6667, 0.8333, 0.4213], ["C", 0.5, 1.0, 0.4213], ["C", 0.6667, 0.3333, 0.4213], ["C", 0.8333, 0.6667, 0.4213], ["C", 0.8333, 0.1667, 0.4213], ["Si", 1.0, 0.5, 0.3798], ["Si", 0.1667, 0.8333, 0.3798], ["Si", 0.0, 0.0, 0.3798], ["Si", 0.1667, 0.3333, 0.3798], ["Si", 0.3333, 0.6667, 0.3798], ["Si", 0.3333, 0.1667, 0.3798], ["Si", 0.5, 0.5, 0.3798], ["Si", 0.6667, 0.8333, 0.3798], ["Si", 0.5, 1.0, 0.3798], ["Si", 0.6667, 0.3333, 0.3798], ["Si", 0.8333, 0.6667, 0.3798], ["Si", 0.8333, 0.1667, 0.3798], ["C", 0.1667, 0.6667, 0.3659], ["C", 0.3333, 0.0, 0.3659], ["C", 0.1667, 0.1667, 0.3659], ["C", 0.3333, 0.5, 0.3659], ["C", 0.5, 0.8333, 0.3659], ["C", 0.5, 0.3333, 0.3659], ["C", 0.6667, 0.6667, 0.3659], ["C", 0.8333, 0.0, 0.3659], ["C", 0.6667, 0.1667, 0.3659], ["C", 0.8333, 0.5, 0.3659], ["C", 0.0, 0.8333, 0.3659], ["C", 0.0, 0.3333, 0.3659], ["H", 0.1667, 0.6667, 0.3425], ["H", 0.3333, 0.0, 0.3425], ["H", 0.1667, 0.1667, 0.3425], ["H", 0.3333, 0.5, 0.3425], ["H", 0.5, 0.8333, 0.3425], ["H", 0.5, 0.3333, 0.3425], ["H", 0.6667, 0.6667, 0.3425], ["H", 0.8333, 0.0, 0.3425], ["H", 0.6667, 0.1667, 0.3425], ["H", 0.8333, 0.5, 0.3425], ["H", 0.0, 0.8333, 0.3425], ["H", 0.0, 0.3333, 0.3425], ["Si", 0.9976, 0.4982, 0.0012], ["Si", 0.1666, 0.834, 0.9982], ["Si", 0.9943, 0.9943, 0.0013], ["Si", 0.1698, 0.3283, 0.999], ["Si", 0.3375, 0.6708, 0.0006], ["Si", 0.3304, 0.1665, 0.001], ["Si", 0.5064, 0.4983, 0.9991], ["Si", 0.6727, 0.8364, 0.0005], ["Si", 0.5004, 0.9957, 0.0015], ["Si", 0.6623, 0.3322, 0.0005], ["Si", 0.8387, 0.6637, 0.0006], ["Si", 0.8358, 0.1586, 0.9984], ["C", 0.167, 0.6656, 0.0132], ["C", 0.3346, 0.0004, 0.0132], ["C", 0.1636, 0.1627, 0.0143], ["C", 0.3365, 0.4997, 0.0114], ["C", 0.5037, 0.8324, 0.015], ["C", 0.4976, 0.331, 0.0148], ["C", 0.6704, 0.6663, 0.0126], ["C", 0.8339, 0.9993, 0.0159], ["C", 0.6694, 0.1661, 0.0118], ["C", 0.831, 0.4955, 0.0149], ["C", 0.0011, 0.8316, 0.0141], ["C", 0.0021, 0.331, 0.0115], ["Si", 0.1666, 0.6669, 0.0548], ["Si", 0.3331, 1.0, 0.0549], ["Si", 0.1657, 0.1658, 0.0554], ["Si", 0.3339, 0.4998, 0.0544], ["Si", 0.5009, 0.8331, 0.0557], ["Si", 0.4995, 0.3329, 0.0555], ["Si", 0.6675, 0.6667, 0.0547], ["Si", 0.8333, 1.0, 0.0559], ["Si", 0.6675, 0.1666, 0.0545], ["Si", 0.8325, 0.4993, 0.0556], ["Si", 0.0002, 0.833, 0.0551], ["Si", 0.0004, 0.3323, 0.0544], ["C", 0.1667, 0.5, 0.0688], ["C", 0.3333, 0.8333, 0.0688], ["C", 0.1667, 1.0, 0.0688], ["C", 0.3333, 0.3333, 0.0688], ["C", 0.5, 0.6667, 0.0688], ["C", 0.5, 0.1667, 0.0688], ["C", 0.6667, 0.5, 0.0688], ["C", 0.8333, 0.8333, 0.0688], ["C", 0.6667, 1.0, 0.0688], ["C", 0.8333, 0.3333, 0.0688], ["C", 0.0, 0.6667, 0.0688], ["C", 0.0, 0.1667, 0.0688], ["Si", 0.1667, 0.5, 0.1103], ["Si", 0.3333, 0.8333, 0.1103], ["Si", 0.1667, 1.0, 0.1103], ["Si", 0.3333, 0.3333, 0.1103], ["Si", 0.5, 0.6667, 0.1103], ["Si", 0.5, 0.1667, 0.1103], ["Si", 0.6667, 0.5, 0.1103], ["Si", 0.8333, 0.8333, 0.1103], ["Si", 0.6667, 1.0, 0.1103], ["Si", 0.8333, 0.3333, 0.1103], ["Si", 0.0, 0.6667, 0.1103], ["Si", 0.0, 0.1667, 0.1103], ["C", 0.1667, 0.6667, 0.1241], ["C", 0.3333, 0.0, 0.1241], ["C", 0.1667, 0.1667, 0.1241], ["C", 0.3333, 0.5, 0.1241], ["C", 0.5, 0.8333, 0.1241], ["C", 0.5, 0.3333, 0.1241], ["C", 0.6667, 0.6667, 0.1241], ["C", 0.8333, 0.0, 0.1241], ["C", 0.6667, 0.1667, 0.1241], ["C", 0.8333, 0.5, 0.1241], ["C", 0.0, 0.8333, 0.1241], ["C", 0.0, 0.3333, 0.1241], ["Si", 0.1667, 0.6667, 0.1655], ["Si", 0.3333, 0.0, 0.1655], ["Si", 0.1667, 0.1667, 0.1655], ["Si", 0.3333, 0.5, 0.1655], ["Si", 0.5, 0.8333, 0.1655], ["Si", 0.5, 0.3333, 0.1655], ["Si", 0.6667, 0.6667, 0.1655], ["Si", 0.8333, 0.0, 0.1655], ["Si", 0.6667, 0.1667, 0.1655], ["Si", 0.8333, 0.5, 0.1655], ["Si", 0.0, 0.8333, 0.1655], ["Si", 0.0, 0.3333, 0.1655], ["C", 1.0, 0.5, 0.1792], ["C", 0.1667, 0.8333, 0.1792], ["C", 0.0, 0.0, 0.1792], ["C", 0.1667, 0.3333, 0.1792], ["C", 0.3333, 0.6667, 0.1792], ["C", 0.3333, 0.1667, 0.1792], ["C", 0.5, 0.5, 0.1792], ["C", 0.6667, 0.8333, 0.1792], ["C", 0.5, 1.0, 0.1792], ["C", 0.6667, 0.3333, 0.1792], ["C", 0.8333, 0.6667, 0.1792], ["C", 0.8333, 0.1667, 0.1792], ["Si", 1.0, 0.5, 0.2207], ["Si", 0.1667, 0.8333, 0.2207], ["Si", 0.0, 0.0, 0.2207], ["Si", 0.1667, 0.3333, 0.2207], ["Si", 0.3333, 0.6667, 0.2207], ["Si", 0.3333, 0.1667, 0.2207], ["Si", 0.5, 0.5, 0.2207], ["Si", 0.6667, 0.8333, 0.2207], ["Si", 0.5, 1.0, 0.2207], ["Si", 0.6667, 0.3333, 0.2207], ["Si", 0.8333, 0.6667, 0.2207], ["Si", 0.8333, 0.1667, 0.2207], ["C", 0.1667, 0.6667, 0.2345], ["C", 0.3333, 0.0, 0.2345], ["C", 0.1667, 0.1667, 0.2345], ["C", 0.3333, 0.5, 0.2345], ["C", 0.5, 0.8333, 0.2345], ["C", 0.5, 0.3333, 0.2345], ["C", 0.6667, 0.6667, 0.2345], ["C", 0.8333, 0.0, 0.2345], ["C", 0.6667, 0.1667, 0.2345], ["C", 0.8333, 0.5, 0.2345], ["C", 0.0, 0.8333, 0.2345], ["C", 0.0, 0.3333, 0.2345], ["H", 0.1667, 0.6667, 0.2579], ["H", 0.3333, 0.0, 0.2579], ["H", 0.1667, 0.1667, 0.2579], ["H", 0.3333, 0.5, 0.2579], ["H", 0.5, 0.8333, 0.2579], ["H", 0.5, 0.3333, 0.2579], ["H", 0.6667, 0.6667, 0.2579], ["H", 0.8333, 0.0, 0.2579], ["H", 0.6667, 0.1667, 0.2579], ["H", 0.8333, 0.5, 0.2579], ["H", 0.0, 0.8333, 0.2579], ["H", 0.0, 0.3333, 0.2579], ["O", 0.3144, 0.0127, 0.7273], ["O", 0.0061, 0.5014, 0.6368], ["B", 0.0649, 0.5631, 0.8502], ["O", 0.9846, 0.44, 0.8709], ["O", 0.0343, 0.3635, 0.6752], ["La", 0.2274, 0.9172, 0.8451], ["B", 0.8385, 0.0869, 0.7854], ["O", 0.421, 0.8492, 0.9222], ["O", 0.8681, 0.8517, 0.6777], ["O", 0.2201, 0.8378, 0.8997], ["B", 0.9216, 0.5771, 0.9502], ["O", 0.6181, 0.6738, 0.679], ["O", 0.0717, 0.2353, 0.8859], ["O", 0.5535, 0.74, 0.8397], ["B", 0.1756, 0.923, 0.7364], ["La", 0.6461, 0.2652, 0.787], ["B", 0.3623, 0.3797, 0.8042], ["B", 0.5785, 0.5032, 0.769], ["O", 0.8445, 0.1298, 0.9628], ["O", 0.9924, 0.9674, 0.6355], ["O", 0.3246, 0.7122, 0.6369], ["O", 0.0339, 0.4929, 0.8202], ["O", 0.4815, 0.3876, 0.7871], ["O", 0.1986, 0.1712, 0.9218], ["O", 0.7068, 0.8982, 0.706], ["O", 0.1291, 0.5923, 0.7738], ["B", 0.2838, 0.766, 0.9086], ["O", 0.5187, 0.9674, 0.7748], ["La", 0.2059, 0.0376, 0.6826], ["O", 0.8751, 0.029, 0.8088], ["O", 0.1406, 0.1579, 0.774], ["O", 0.6638, 0.4653, 0.7527], ["La", 0.6884, 0.3822, 0.7069], ["O", 0.1049, 0.1922, 0.6811], ["B", 0.1044, 0.2937, 0.6641], ["O", 0.8426, 0.7049, 0.6356], ["La", 0.4097, 0.6805, 0.7858], ["O", 0.6423, 0.3395, 0.9646], ["O", 0.6428, 0.7967, 0.635], ["La", 0.5051, 0.9562, 0.7201], ["O", 0.6741, 0.1235, 0.6798], ["B", 0.1855, 0.1281, 0.8005], ["O", 0.1272, 0.9868, 0.8073], ["La", 0.9867, 0.3558, 0.9185], ["B", 0.2291, 0.2218, 0.9494], ["B", 0.8289, 0.6039, 0.8133], ["O", 0.8174, 0.0206, 0.7588], ["O", 0.2769, 0.2409, 0.8183], ["O", 0.7063, 0.2315, 0.8468], ["O", 0.3142, 0.7352, 0.7417], ["La", 0.9321, 0.233, 0.8385], ["O", 0.2408, 0.6189, 0.9051], ["O", 0.8023, 0.1537, 0.6357], ["La", 0.7829, 0.4849, 0.8748], ["B", 0.1253, 0.149, 0.8934], ["O", 0.0202, 0.6669, 0.8533], ["O", 0.8393, 0.9725, 0.9222], ["O", 0.3585, 0.7046, 0.9651], ["B", 0.7282, 0.8118, 0.689], ["O", 0.7993, 0.7545, 0.8984], ["O", 0.3267, 0.8279, 0.8086], ["O", 0.5913, 0.6361, 0.7682], ["O", 0.7567, 0.2691, 0.9085], ["B", 0.4293, 0.9601, 0.7972], ["La", 0.5277, 0.139, 0.919], ["B", 0.8307, 0.9838, 0.9531], ["B", 0.4582, 0.5962, 0.8473], ["O", 0.4674, 0.2413, 0.6795], ["O", 0.4935, 0.9719, 0.9654], ["O", 0.3174, 0.8571, 0.6781], ["O", 0.5258, 0.4865, 0.9636], ["O", 0.3552, 0.1785, 0.6347], ["O", 0.3958, 0.5705, 0.8749], ["La", 0.8992, 0.171, 0.7173], ["B", 0.0296, 0.5653, 0.7956], ["O", 0.621, 0.3182, 0.6365], ["O", 0.8195, 0.7228, 0.8167], ["O", 0.9361, 0.5858, 0.9214], ["O", 0.4187, 0.5013, 0.8255], ["O", 0.859, 0.6482, 0.9648], ["La", 0.9077, 0.8617, 0.7762], ["B", 0.1688, 0.2975, 0.7661], ["O", 0.0679, 0.9444, 0.7262], ["O", 0.9081, 0.4849, 0.6845], ["O", 0.4395, 0.0817, 0.8097], ["O", 0.5397, 0.0231, 0.6354], ["B", 0.6709, 0.1, 0.6514], ["O", 0.1641, 0.8388, 0.9633], ["B", 0.4245, 0.8364, 0.9517], ["O", 0.5156, 0.5327, 0.6359], ["B", 0.599, 0.0963, 0.8531], ["O", 0.2697, 0.4096, 0.7839], ["O", 0.7386, 0.4712, 0.8249], ["O", 0.9658, 0.9841, 0.9656], ["B", 0.771, 0.8628, 0.9003], ["O", 0.4828, 0.0608, 0.871], ["O", 0.693, 0.8958, 0.8806], ["B", 0.896, 0.8371, 0.6493], ["B", 0.9809, 0.4523, 0.6656], ["O", 0.131, 0.7987, 0.7533], ["O", 0.8401, 0.2153, 0.7903], ["O", 0.933, 0.6118, 0.7921], ["B", 0.5897, 0.6647, 0.65], ["O", 0.5644, 0.3831, 0.9195], ["O", 0.6976, 0.864, 0.9653], ["O", 0.184, 0.836, 0.6358], ["O", 0.1779, 0.3062, 0.9625], ["B", 0.2803, 0.8008, 0.6517], ["B", 0.4857, 0.2497, 0.6506], ["B", 0.6226, 0.87, 0.8545], ["O", 0.6916, 0.2154, 0.735], ["B", 0.2841, 0.5981, 0.8772], ["O", 0.1126, 0.0306, 0.8801], ["B", 0.5779, 0.4096, 0.948], ["B", 0.1913, 0.7112, 0.7548], ["O", 0.2243, 0.6202, 0.8533], ["La", 0.0289, 0.8611, 0.922], ["O", 0.6181, 0.9831, 0.8417], ["O", 0.9758, 0.498, 0.9652], ["O", 0.1686, 0.3318, 0.6368], ["O", 0.3164, 0.1802, 0.9648], ["O", 0.0996, 0.3149, 0.7439]]}, "definitions": "The barrier for holes is the channel's valence edge less the insulator's, and that for electrons is the insulator's conduction edge less the channel's. By our own rule, the glass's valence edge passes over one filled level for every 20 anions, which in oxides usually puts it 0.2 to 0.7 eV under the highest, and with nitrogen can put it further. Its conduction edge passes over up to as many empty levels that are spread over fewer than ten atoms.", "run_times": ["r²SCAN and HSE06 on the channel's crystal (8 atoms): 8 s on 16 vCPUs (Intel Xeon).", "melt, quench and vibrations of the glass with PET-MAD, 6 runs (115 atoms): 2,564 to 2,788 s each on 4 vCPUs (AMD EPYC).", "r²SCAN relaxation of the glass in the DFT code, 6 runs (115 atoms): 233 to 749 s each on 16 vCPUs (AMD EPYC).", "levels of the glass in the DFT code, once with HSE06 and twice with dielectric-dependent PBE0, 6 runs (115 atoms): 263 to 948 s each on 16 vCPUs (AMD EPYC, Intel Xeon).", "melt and quench of the insulator on the channel with PET-MAD, 10 runs (290 atoms): 742 to 2,698 s each on 16 vCPUs (AMD EPYC, Intel Xeon).", "r²SCAN relaxation of the stack in the DFT code, 10 runs (386 atoms): 237 to 485 s each on 16 vCPUs (AMD EPYC, Intel Xeon)."]}